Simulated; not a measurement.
{"formula": "NiPd6Al2", "space_group": "Fmmm", "property": "relaxed structure and formation energy", "method": {"name": "r²SCAN", "program": "dft", "known_error": "On magnetic metals in our tests, it missed measured formation enthalpies by 0.08 eV per atom and volumes by 2% on average. Its competing phases and elements may have used any of our builds. Put on one zero, their energies agreed within 0.13 meV per atom in nine of ten, but about one magnetic run in fifty ended in another state."}, "notes": ["A learned potential took the relaxation's first steps, and DFT finished it. No distortion of lower symmetry was looked for, except any that an order of spins or orbitals brings, so the crystal may be unstable against one.", "The hull is built from a list of measured and predicted phases of these elements, in the same method. Most of those were relaxed by a learned potential and then loosely by DFT, which in a few left the potential's cell as it was.", "In our tests the cohesive energies of 22 transition metals missed by 0.4 eV per atom on average, and a compound carries its elements' errors in proportion.", "The states at the Fermi level are averaged over about 0.1 eV.", "A label such as Pd1 counts that element's sites, in the structure's order.", "The formation energy is relative to ferromagnetic fcc Ni, fcc Pd (ferromagnetic in r²SCAN, unlike the real metal; the moments lower that metal by about 10 meV per Pd atom) and fcc Al.", "Our list of phases has no other structure of this formula, so none was compared.", "r²SCAN can give a metal moments that are too large, or that the real one lacks, and can choose the wrong order."], "values": {"formation_energy_eV_per_atom": -0.569, "energy_above_hull_meV_per_atom": 10, "cohesive_energy_eV_per_atom": 4.62, "band_gap_eV": 0.0, "states_at_fermi_level_per_eV_per_atom": 0.42, "unenhanced_sommerfeld_coefficient_mJ_per_K2_per_mol_of_atoms": 0.99, "density_g_per_cm3": 9.86, "volume_Å3_per_atom": 14.06, "magnetic_order": "antiferromagnetic", "kind_of_order_is_decided_in_this_method": true, "net_moment_μB_per_formula_unit": 0.0, "dimensions_of_bonding": 3, "is_polar": false, "nearest_neighbours_Å": {"Pd–Al": 2.52, "Ni–Pd": 2.58}, "neighbours": {"Ni": "8 Pd (4 at 2.58 and 4 at 2.59 Å) and 4 Al at 2.79 Å [distorted cuboctahedron]", "Pd1": "2 Al at 2.52 Å, 2 Ni at 2.59 Å and 8 Pd (2 at 2.78, 2 at 2.85 and 4 at 2.88 Å)", "Pd2": "3 Al (2 at 2.55 and 1 at 2.61 Å), 1 Ni at 2.58 Å and 8 Pd at 2.82 to 2.88 Å", "Al": "8 Pd (2 at 2.52, 4 at 2.55 and 2 at 2.61 Å), 2 Ni at 2.79 Å and 2 Al at 3.00 Å [distorted cuboctahedron]"}, "lowest_mixture_of_other_formulas": [{"formula": "Pd13Al5", "space_group": "C2/m", "share_of_atoms": 0.667, "formation_energy_eV_per_atom": -0.714, "structure_is_by_analogy": true}, {"formula": "Pd5Al", "space_group": "Pnma", "share_of_atoms": 0.222, "formation_energy_eV_per_atom": -0.463, "structure_is_from": "the Materials Project"}, {"formula": "Ni", "share_of_atoms": 0.111}], "energy_above_that_mixture_meV_per_atom": 10}, "structure": {"cell": {"a": 4.029, "b": 10.324, "c": 12.167}, "sites": [["Ni", "4a", 0, 0, 0], ["Pd", "8h", 0, 0.3426, 0], ["Pd", "16m", 0, 0.1509, 0.169], ["Al", "8i", 0, 0, 0.3416]], "relaxed_in": "r²SCAN", "before_relaxation": {"source": "a calculated one from the Alexandria database", "space_group": "Fmmm", "cell": {"a": 4.073, "b": 10.409, "c": 12.287}, "sites": [["Ni", "4a", 0, 0, 0], ["Pd", "8h", 0, 0.3413, 0], ["Pd", "16m", 0, 0.1507, 0.1695], ["Al", "8i", 0, 0, 0.3435]]}}, "notes_on_the_results": {"notes": ["The relaxed crystal is itself among the listed phases, one from Alexandria."]}, "run_times": {"relaxation_and_ground_state": ["The learned potential PET-OMat, first guess at the structure, which DFT may not use (9 atoms): 10 s on 4 vCPUs (AMD EPYC).", "r²SCAN single point, 6 runs: from 9 s (9 atoms, 324 k-points, light settings) to 69 s (18 atoms, 384 k-points, spin-polarised) on 4 vCPUs, summing to 2.8 min.", "r²SCAN single point, 5 runs (spin-polarised): from 12 s (18 atoms, 160 k-points, light settings) to 39 s (9 atoms, 768 k-points) on 16 vCPUs, summing to 2.2 min.", "r²SCAN relaxation, 2 runs (9 atoms, spin-polarised): 44 s (324 k-points, 6 steps) and 3.4 min (768 k-points, 5 steps) on 4 vCPUs.", "r²SCAN relaxation (18 atoms, 384 k-points, spin-polarised, 5 steps): 49 s on 16 vCPUs (AMD EPYC).", "r²SCAN single point with band energies (18 atoms, 384 k-points, bands at 168 k-points, spin-polarised): 4.8 min on 4 vCPUs (Intel Xeon Platinum 8488C).", "Together these used 96 vCPU-minutes."]}}